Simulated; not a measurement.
{"reaction": "SiCpH3 → SiCpH2 + H", "what": "Loss of H from (cyclopentadienyl)silane as a radical, in the gas", "ligands": {"Cp": "cyclopentadienyl"}, "about": "Each species is calculated as one uncharged molecule in vacuum, in its lowest form found, whatever its form in a real solid, liquid or vapour. Molecules are chosen to fill series, and some have never been made.", "series": ["Loss of H from MCpH3 as a radical, in the gas", "Loss of X from SiCpX3 as a radical, in the gas", "Loss of H from SiH3Z as a radical, in the gas"], "method": {"program": "The DFT code, in Gaussian basis sets, with all electrons and scalar relativity (X2C).", "structures": "Shapes, conformers and spins were searched with the learned potential OrbMol-v2. The lowest few of each spin were then relaxed in PBE0-D3(BJ), which also gave the harmonic vibrations. That used x2c-TZVPPall on C and H, and the energies' basis on other atoms.", "energies": "Single points on those structures, each with a search for lower electronic states, in x2c-TZVPPall (quadruple zeta from K on) with added diffuse functions, and with no counterpoise correction. Open shells are unrestricted, and so is a singlet where that lowers it. Each species has the spin that is lowest in ωB97M-V, which is the main method. ωB97M(2) is a double hybrid.", "CCSD(T)": "On restricted Hartree–Fock orbitals, in x2c-TZVPPall, plus MP2's change on going to x2c-QZVPPall with added diffuse functions. Hf to Hg instead have cc-pwCVTZ-PP and cc-pwCVQZ-PP, with core potentials. The valence is correlated, with any shells just under it, and the rest is frozen. It isn't extrapolated to a complete basis.", "thermal_terms": "An ideal gas at 1 bar, of rigid rotors with PBE0-D3(BJ)'s unscaled harmonic vibrations. The entropy of modes under about 100 cm⁻¹ is damped by Grimme's formula. Only one conformer counts, so entropies and free energies of floppy molecules are rough. All the methods share these terms, and the spin–orbit shift.", "charges_and_bond_orders": "Intrinsic charges and spin populations come from the DFT code's own form of intrinsic atomic orbitals, and bond orders are Wiberg–Mayer indices in similar orbitals.", "spin_orbit_coupling": "Only degenerate radicals' first-order lowering is counted, from their PBE0 orbitals, or for a free atom from the DFT code's built-in PBE atom."}, "check_against_measurements": "On 36 measured main-group bond enthalpies (nearly all to H, halogens or alkyls, and none of them to Ga or In), ωB97M-V is off by a mean of 10 kJ/mol (3.1%), and passes the marks that were set beforehand. Its changes between like molecules are 18% off, and 40 of the 40 clear ones have the right sign. The other methods' mean errors are PBE0-D3(BJ) 4.7% on 39, r²SCAN-D4 5.4% on 39, ωB97M(2) 3.3%, CCSD(T) 3.3% on 38. Cases that the two ωB97M functionals were probably fitted to don't count for those.", "check_of_the_search": "Of 139 random reactions that were searched again, with 2.5 times the effort and other random starts, 0 of 263 species and 2 of 32 saddles came out over 4 kJ/mol lower. The largest fall in a barrier was 41 kJ/mol (13%). The reaction enthalpies moved by a mean of 0.1 kJ/mol (0.04%). That leaves out 1 whose repeat hadn't ended.", "products_less_reactants": {"enthalpy_at_298_K_kJ_per_mol": {"ωB97M-V": 387.0, "PBE0-D3(BJ)": 361.9, "r²SCAN-D4": 362.3, "ωB97M(2)": 386.0, "CCSD(T)": 384.1}, "agreement": "The 5 values agree on its sign. They span 25 kJ/mol, or 6% of ωB97M-V's.", "its_parts_kJ_per_mol": {"ωB97M-V electronic energy": 406.3, "spin–orbit shift": 0.0, "PBE0-D3(BJ) zero-point energy": -25.0, "heating to 298 K": 5.7}, "PBE0-D3(BJ)_entropy_at_298_K_J_per_mol_K": 123, "ωB97M-V_Gibbs_energy_at_1_bar_kJ_per_mol": {"298 K": 350, "500 K": 325, "700 K": 298}, "D3(BJ)_dispersion's_part_of_PBE0's_value_kJ_per_mol": 0.6}, "the_broken_bond_in_PBE0-D3(BJ)": {"ligand": "H", "distances_Å": {"Si–H": 1.487}, "bond_order": 0.95, "relaxed_force_constant_N_per_m": 279, "ligand's_intrinsic_charge_e": -0.13, "ligand's_Bader_charge_e": -0.68, "electronic_energy_to_part_the_unrelaxed_fragments_kJ_per_mol": 382, "their_relaxation_afterwards_kJ_per_mol": {"the rest": -2, "the ligand": 0}}, "ceilings_on_the_rate": {"method": "A rough ceiling, as no path was searched: the equilibrium constant, times the rate at which the two products would rejoin if every collision of hard spheres 5 Å across did so, and at most kT/h. A barrier to rejoining, a change of spin or the need to line up makes the real rate lower, perhaps by powers of ten. It's the forward rate alone, in the high-pressure limit, so a small molecule at a reactor's pressure can be far slower, and a surface far faster. The rates aren't checked against measurements, and an error of 10 kJ/mol changes one 8-fold at 300 °C. The methods share their entropies, whose error can be tenfold too, and isn't in the spread.", "200 °C": {"log10_of_the_rate_per_s": {"ωB97M-V": -25.6, "PBE0-D3(BJ)": -22.9, "r²SCAN-D4": -22.9, "ωB97M(2)": -25.5, "CCSD(T)": -25.3}, "spread_across_methods_in_powers_of_ten": 2.8, "in_ωB97M-V": {"set_by": "the products' parting", "ΔH_kJ_per_mol": 390, "log10_of_the_prefactor_of_exp(−ΔH/RT)_per_s": 17.4}}, "300 °C": {"log10_of_the_rate_per_s": {"ωB97M-V": -18.2, "PBE0-D3(BJ)": -15.9, "r²SCAN-D4": -15.9, "ωB97M(2)": -18.1, "CCSD(T)": -17.9}, "spread_across_methods_in_powers_of_ten": 2.3, "in_ωB97M-V": {"set_by": "the products' parting", "ΔH_kJ_per_mol": 391, "log10_of_the_prefactor_of_exp(−ΔH/RT)_per_s": 17.4}}, "400 °C": {"log10_of_the_rate_per_s": {"ωB97M-V": -12.9, "PBE0-D3(BJ)": -11.0, "r²SCAN-D4": -11.0, "ωB97M(2)": -12.8, "CCSD(T)": -12.7}, "spread_across_methods_in_powers_of_ten": 1.9, "in_ωB97M-V": {"set_by": "the products' parting", "ΔH_kJ_per_mol": 391, "log10_of_the_prefactor_of_exp(−ΔH/RT)_per_s": 17.5}}}, "species": [{"species": "SiCpH3", "name": "(cyclopentadienyl)silane", "formula": "C5H8Si", "spin": "singlet", "starts_relaxed": {"by the learned potential": 24, "by DFT, until clearly higher": 1}, "in_PBE0-D3(BJ)": {"bonds_to_the_centre": [{"ligand": "Cp", "count": 1, "binds": "by 1 of its 5 possible donor atoms", "distances_Å": {"Si–C": [1.904, 2.702, 2.702, 3.49, 3.49]}, "sum_of_those_bonds'_orders": 0.94, "relaxed_force_constant_N_per_m": 240, "ligand's_intrinsic_charge_e": -0.29}, {"ligand": "H", "count": 3, "distances_Å": {"Si–H": 1.487}, "bond_order": 0.95, "relaxed_force_constant_N_per_m": 279, "ligand's_intrinsic_charge_e": -0.13}], "angles_degrees": {"Cp–Si–H": [109, 110], "H–Si–H": [108, 110]}, "centre's_charge_e": {"intrinsic": 0.66, "Bader": 2.7}, "dipole_moment_D": 0.35, "highest_filled_level_eV": -6.5, "orbital_gap_eV": 5.83, "zero_point_energy_kJ_per_mol": 284.3, "entropy_at_298_K_J_per_mol_K": 328, "strongest_harmonic_infrared_bands_[cm⁻¹,km/mol]": [[727, 108], [909, 240], [995, 92], [2208, 242], [2250, 64]], "atoms_Å": "Si 0.000 0.000 0.000; C -2.146 1.542 0.563; C -1.833 0.098 0.506; C -2.589 -0.389 -0.668; C -3.181 0.668 -1.271; C -2.907 1.863 -0.509; H -1.776 2.216 1.322; H -1.939 -0.469 1.434; H -2.610 -1.419 -0.994; H -3.758 0.635 -2.185; H -3.249 2.855 -0.770; H 0.397 -1.421 -0.192; H 0.187 0.758 -1.258; H 0.854 0.570 1.076"}}, {"species": "SiCpH2", "name": "(cyclopentadienyl)dihydridosilicon", "formula": "C5H7Si", "spin": "doublet", "⟨S²⟩_in_ωB97M-V": 0.756, "starts_relaxed": {"by the learned potential": 24, "by DFT, until clearly higher": 2}, "in_PBE0-D3(BJ)": {"bonds_to_the_centre": [{"ligand": "Cp", "count": 1, "binds": "by 1 of its 5 possible donor atoms", "distances_Å": {"Si–C": [1.924, 2.596, 2.713, 3.364, 3.42]}, "sum_of_those_bonds'_orders": 1.06, "relaxed_force_constant_N_per_m": 209, "ligand's_intrinsic_charge_e": -0.26}, {"ligand": "H", "count": 2, "distances_Å": {"Si–H": 1.495}, "bond_order": 0.95, "relaxed_force_constant_N_per_m": 264, "ligand's_intrinsic_charge_e": -0.12}], "angles_degrees": {"Cp–Si–H": [108, 110], "H–Si–H": [111]}, "centre's_charge_e": {"intrinsic": 0.48, "Bader": 1.97}, "centre's_intrinsic_spin_population": 0.87, "dipole_moment_D": 0.45, "highest_filled_level_eV": -5.65, "orbital_gap_eV": 3.35, "zero_point_energy_kJ_per_mol": 259.3, "entropy_at_298_K_J_per_mol_K": 336, "strongest_harmonic_infrared_bands_[cm⁻¹,km/mol]": [[789, 63], [894, 71], [955, 64], [2146, 132], [2209, 72]], "atoms_Å": "Si 0.000 0.000 0.000; C 1.097 3.137 -0.807; C 1.252 1.939 -1.425; C 1.630 0.934 -0.415; C 1.774 1.703 0.833; C 1.417 2.994 0.587; H 0.764 4.052 -1.276; H 1.081 1.717 -2.469; H 2.387 0.192 -0.666; H 2.085 1.281 1.777; H 1.364 3.785 1.321; H 0.226 -0.952 1.130; H -1.036 1.004 0.357"}}, {"species": "H", "name": "hydrogen atom", "formula": "H", "smiles": "[H]", "spin": "doublet", "⟨S²⟩_in_ωB97M-V": 0.75}], "run_times": ["search over shapes, conformers and spins, with the learned potential OrbMol-v2, 2 runs (13 to 14 atoms): 38 to 47 s each on 4 vCPUs (AMD EPYC).", "PBE0-D3(BJ) relaxations and vibrations, in the DFT code, 3 runs (1 to 14 atoms): 4 to 165 s each on 4 vCPUs (AMD EPYC, Intel Xeon).", "single points in four functionals, with PBE0's charges and bond orders, in the DFT code, 3 runs (1 to 14 atoms): 7 to 115 s each on 4 vCPUs (AMD EPYC, Intel Xeon).", "CCSD(T) in a triple-zeta basis, and MP2 in a quadruple-zeta one, in the DFT code, 2 runs (13 to 14 atoms): 55 to 222 s each on 16 vCPUs (AMD EPYC).", "CCSD(T) in a triple-zeta basis, and MP2 in a quadruple-zeta one, in the DFT code (1 atoms): 2 s on 4 vCPUs (AMD EPYC).", "PBE0-D3(BJ) single points of the two unrelaxed fragments, in the DFT code (13 atoms): 7 s on 4 vCPUs (AMD EPYC)."]}